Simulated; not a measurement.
{"formula": "Mg2Ir2Sn", "space_group": "Immm", "property": "Bader charges", "method": {"name": "r²SCAN, with Bader's analysis of the density", "program": "our DFT code", "known_error": "In our tests on over 100 crystals, our DFT code's and VASP's mean charges of an element differed by 0.01 e in the median, and by about 0.3 e at most, in perchlorates, where our DFT code's match a calculation with all the electrons."}, "notes": ["A Bader charge is not an oxidation state: in a salt it's usually smaller, and in an alloy it also counts how the atoms share the space.", "Our own script averages the atoms' charges, and gives any maximum of the density on a bond between two like atoms of a non-metal or metalloid to those atoms.", "Electrons between the atoms, as in an electride, count as an atom's unless the density has a maximum there.", "The values leave out spin–orbit coupling."], "values": {"mean_charges_e": {"Mg": 1.61, "Ir": -1.81, "Sn": 0.4}, "mean_basin_volumes_Å3": {"Mg": 5.9, "Ir": 29.2, "Sn": 20.6}}, "structure": {"cell": {"a": 4.181, "b": 5.683, "c": 7.645}, "sites": [["Mg", "4i", 0, 0, 0.3027], ["Ir", "4g", 0, 0.2785, 0], ["Sn", "2b", 0, 0.5, 0.5]], "relaxed_in": "r²SCAN", "starting_structure": "a calculated one from the Alexandria database"}, "ground_state": {"method": "r²SCAN", "program": "our DFT code", "energy_above_hull_meV_per_atom": 65, "magnetic_order": "none"}, "run_times": {"this_property": ["Our DFT code, r²SCAN single point with Bader charges (5 atoms, 1,152 k-points): 23 s on 4 vCPUs (AMD EPYC)."]}}